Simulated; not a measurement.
{"material": "amorphous Hf₅₃Al₃₉Nb₈ oxide", "family": "amorphous high-κ oxides", "design": {"base": "Hf", "second": "Al", "second_percent": 39, "third": "Nb", "third_percent": 8, "fourth": null, "fourth_percent": 0, "nitrogen": 0}, "nominal_atomic_percent": {"Al": 13.71, "Hf": 18.63, "Nb": 2.81, "O": 64.85}, "method": "One cell of this glass, which learned potentials quenched from the melt and DFT then relaxed. One cell's values scatter about the glass's. Springs kept the hot anions from pairing. So fast a quench leaves more disorder than a real glass has, and the composition may really crystallise or unmix. VASP then calculated the cells in r²SCAN+rVV10 at one k-point, without spin. A learned potential proposes how the ions follow a strain or a field, and directions in which it slides are pinned. That can leave one cell's modulus a fifth too high. The moduli are Voigt's averages, an upper bound. Neighbours are counted within 1.32 times the cation's usual distance to its three nearest anions, and their means are over the cations. The mean bond length averages each kind of bond's median. The formation energy is from the elements' crystals and molecules, with no correction. The electrons' responses are plain r²SCAN's. The spectrum is of independent electrons on a finer mesh, with the empty bands raised by HSE06's shift. Tauc's line is fitted where α is 30,000 to 200,000 per cm, and no gap is given where it ends well below the cells' lowest transitions. The index is at 633 nm, from ε∞ in a finite field, with that spectrum's dispersion.", "check_against_measurements": {"summary": "Against measurements on dense films and bulk glasses of oxides and oxynitrides, this method's mean error, and its root-mean-square error in a change, were: density 1% low and 5% (45 cases); Young's modulus 18% low and 21% (29 cases); index 1% high and 3% (34 cases); dielectric constant κ 3% low and 37% (76 cases); Tauc gap 13% low and 23% (31 cases, and 1 with no value). Over amorphous materials of all sorts, they were 1% high and 2% for 50 bond lengths, and 1% high and 13% for 53 coordination numbers. No formation energy or thermal conductivity was compared.", "properties": {"density": {"bar": "met", "least_change_taken_as_resolved": "12%"}, "Young's modulus": {"bar": "missed, with an error in a change of 21% (23% among films), against a bar of 11% and 64% for predicting no change", "least_change_taken_as_resolved": "26%"}, "refractive index": {"bar": "missed, with an error in a change of 4.1% among films, against a bar of 3.5% and 19% for predicting no change", "least_change_taken_as_resolved": "7%"}, "dielectric constant κ": {"bar": "missed, with an error in a change of 37% (45% among films), against a bar of 15% and 90% for predicting no change", "least_change_taken_as_resolved": "57%"}, "Tauc gap": {"bar": "missed, with an error in a change of 23%, against a bar of 9% and 39% for predicting no change", "least_change_taken_as_resolved": "26%"}, "mean bond length": {"bar": "missed, with an error in a change of 2.7% among films, against a bar of 2% and 22% for predicting no change", "least_change_taken_as_resolved": "4%"}, "mean coordination number": {"bar": "missed, with an error in a change of 13% (15% among films), against a bar of 10% and 69% for predicting no change", "least_change_taken_as_resolved": "17%"}}}, "atoms_in_the_cell": {"Al": 13, "Hf": 18, "Nb": 3, "O": 63}, "density_g_per_cm3": 7.026, "youngs_modulus_gpa": 136.479, "mean_coordination": 5.676, "mean_bond_length_angstrom": 2.007, "formation_energy_ev_per_atom": -3.464, "static_dielectric_constant": 16.02, "refractive_index": 1.987, "tauc_gap_ev": 4.339, "bulk_modulus_gpa": 118.926, "shear_modulus_gpa": 52.142, "electronic_dielectric_constant": 3.836, "hse06_gap_between_levels_at_gamma_ev": 4.301, "failures": [], "structure_from_the_learned_potential": {"cubic_cell_side_angstrom": 10.479, "positions_angstrom": {"Al": [[2.289, 9.288, 3.533], [5.823, 6.704, 7.914], [6.83, 8.981, 0.862], [5.01, 3.531, 0.95], [0.554, 6.61, 9.02], [8.615, 7.383, 7.364], [3.238, 1.743, 2.688], [2.894, 9.983, 0.75], [5.831, 0.945, 2.575], [0.987, 4.144, 9.785], [1.511, 6.378, 1.392], [8.267, 4.91, 9.3], [4.33, 7.094, 0.201]], "Hf": [[8.644, 3.064, 3.818], [6.225, 10.03, 7.104], [6.815, 5.58, 5.11], [10.059, 8.542, 1.486], [1.646, 1.672, 8.368], [10.147, 1.323, 0.912], [6.512, 1.654, 9.788], [10.091, 7.338, 4.547], [8.862, 10.306, 8.925], [0.397, 0.415, 5.809], [3.775, 4.462, 8.362], [1.174, 3.551, 2.637], [8.33, 10.173, 3.896], [7.299, 6.249, 1.804], [2.437, 6.969, 5.99], [6.701, 2.99, 7.002], [1.657, 3.922, 5.629], [5.296, 8.421, 4.461]], "Nb": [[4.166, 5.386, 3.209], [3.696, 1.222, 5.638], [3.57, 9.509, 8.38]], "O": [[0.699, 7.33, 0.142], [0.764, 5.913, 5.686], [2.415, 0.265, 7.03], [7.929, 8.984, 7.671], [6.613, 9.802, 2.437], [7.954, 5.013, 3.395], [1.989, 5.548, 9.004], [5.055, 3.281, 9.671], [8.463, 1.431, 10.296], [0.735, 2.472, 6.656], [10.382, 0.365, 7.777], [6.86, 10.089, 10.027], [7.319, 1.545, 3.482], [9.752, 9.298, 5.253], [3.28, 2.638, 6.91], [8.282, 7.928, 0.751], [2.617, 8.051, 7.643], [0.338, 2.424, 9.794], [4.011, 0.628, 1.503], [4.677, 6.121, 9.203], [5.483, 5.078, 1.663], [5.883, 7.103, 6.155], [9.688, 2.915, 2.075], [9.428, 1.315, 4.792], [5.662, 4.695, 7.159], [3.973, 9.091, 3.26], [7.536, 3.39, 8.76], [5.292, 8.472, 8.198], [9.604, 10.403, 2.329], [2.567, 2.62, 4.353], [3.261, 6.481, 1.48], [4.893, 0.495, 8.53], [0.061, 3.775, 4.301], [4.384, 9.709, 6.032], [10.154, 9.922, 10.387], [6.835, 9.611, 5.174], [10.234, 7.6, 7.883], [5.852, 7.544, 0.893], [0.377, 6.92, 2.643], [3.825, 6.856, 4.54], [3.61, 3.422, 2.046], [5.197, 4.432, 4.375], [8.73, 8.119, 3.225], [3.045, 5.13, 6.568], [2.507, 3.224, 9.301], [2.049, 0.26, 4.521], [5.537, 1.521, 6.186], [2.37, 0.163, 9.617], [2.323, 5.017, 3.61], [6.09, 2.146, 1.248], [1.107, 4.697, 1.006], [7.816, 3.767, 5.636], [6.094, 6.783, 3.532], [1.497, 8.205, 4.679], [1.664, 9.331, 1.875], [8.518, 6.682, 5.725], [1.553, 1.709, 1.951], [7.552, 6.304, 8.336], [3.631, 8.673, 10.244], [7.427, 1.079, 7.839], [10.025, 5.071, 9.136], [4.57, 1.278, 3.829], [7.893, 5.041, 0.482]]}}, "structure_relaxed_by_dft": {"cubic_cell_side_angstrom": 10.466, "positions_angstrom": {"Al": [[2.285, 9.273, 3.526], [5.817, 6.712, 7.919], [6.81, 8.976, 0.846], [5.005, 3.539, 0.949], [0.573, 6.612, 8.999], [8.61, 7.37, 7.36], [3.232, 1.748, 2.688], [2.888, 9.981, 0.749], [5.821, 0.945, 2.564], [0.988, 4.143, 9.766], [1.51, 6.367, 1.391], [8.261, 4.907, 9.302], [4.324, 7.091, 0.202]], "Hf": [[8.638, 3.06, 3.819], [6.224, 10.009, 7.095], [6.799, 5.557, 5.131], [10.045, 8.529, 1.475], [1.607, 1.656, 8.364], [10.141, 1.316, 0.918], [6.504, 1.665, 9.78], [10.063, 7.315, 4.537], [8.844, 10.279, 8.928], [0.392, 0.406, 5.802], [3.77, 4.462, 8.342], [1.17, 3.544, 2.635], [8.312, 10.162, 3.885], [7.309, 6.263, 1.826], [2.42, 6.962, 5.98], [6.71, 2.964, 6.993], [1.651, 3.926, 5.613], [5.292, 8.403, 4.463]], "Nb": [[4.167, 5.377, 3.206], [3.7, 1.226, 5.625], [3.562, 9.506, 8.37]], "O": [[0.707, 7.323, 0.139], [0.748, 5.904, 5.688], [2.396, 0.265, 7.014], [7.916, 8.962, 7.665], [6.612, 9.797, 2.423], [7.946, 5.011, 3.411], [2.005, 5.555, 8.997], [5.036, 3.285, 9.66], [8.45, 1.406, 10.298], [0.747, 2.452, 6.625], [10.354, 0.372, 7.772], [6.83, 10.084, 9.999], [7.308, 1.544, 3.477], [9.733, 9.276, 5.23], [3.298, 2.645, 6.86], [8.269, 7.944, 0.719], [2.623, 8.041, 7.634], [0.319, 2.43, 9.785], [4.016, 0.63, 1.505], [4.678, 6.117, 9.196], [5.499, 5.069, 1.675], [5.867, 7.094, 6.16], [9.68, 2.904, 2.078], [9.416, 1.307, 4.777], [5.663, 4.675, 7.133], [3.967, 9.077, 3.261], [7.521, 3.39, 8.765], [5.289, 8.468, 8.203], [9.598, 10.374, 2.327], [2.546, 2.611, 4.323], [3.26, 6.461, 1.475], [4.872, 0.51, 8.502], [0.055, 3.78, 4.299], [4.373, 9.69, 6.038], [10.166, 9.91, 10.37], [6.83, 9.589, 5.169], [10.23, 7.607, 7.869], [5.838, 7.537, 0.915], [0.369, 6.899, 2.634], [3.816, 6.845, 4.538], [3.611, 3.431, 2.052], [5.181, 4.411, 4.375], [8.69, 8.078, 3.203], [3.042, 5.132, 6.554], [2.485, 3.22, 9.252], [2.048, 0.255, 4.513], [5.549, 1.502, 6.165], [2.363, 0.169, 9.61], [2.308, 5.016, 3.62], [6.082, 2.156, 1.25], [1.118, 4.687, 1.001], [7.82, 3.756, 5.638], [6.082, 6.759, 3.544], [1.487, 8.189, 4.662], [1.661, 9.319, 1.869], [8.5, 6.669, 5.728], [1.559, 1.702, 1.927], [7.544, 6.295, 8.335], [3.627, 8.67, 10.236], [7.419, 1.074, 7.834], [10.02, 5.074, 9.115], [4.572, 1.288, 3.822], [7.927, 5.054, 0.505]]}}, "run_times": ["melt and quench on the learned potential PET-MAD-S 1.6, 6 runs (96 to 99 atoms): 4,808 to 5,244 s each on 4 vCPUs (AMD EPYC).", "r²SCAN+rVV10 relaxation in VASP, 6 runs (96 to 99 atoms): 235 to 590 s each on 16 vCPUs (AMD EPYC, Intel Xeon).", "r²SCAN response to a field in VASP, 4 runs (97 to 99 atoms): 803 to 1,854 s each on 16 vCPUs (AMD EPYC, Intel Xeon).", "r²SCAN+rVV10 force constants in VASP, 4 runs (97 to 99 atoms): 507 to 753 s each on 16 vCPUs (AMD EPYC, Intel Xeon).", "r²SCAN+rVV10 elastic constants in VASP, 6 runs (96 to 99 atoms): 755 to 1,216 s each on 16 vCPUs (AMD EPYC, Intel Xeon).", "HSE06 levels in VASP, 4 runs (97 to 99 atoms): 162 to 233 s each on 16 vCPUs (AMD EPYC, Intel Xeon).", "r²SCAN optical spectrum in VASP, 4 runs (97 to 99 atoms): 492 to 764 s each on 16 vCPUs (AMD EPYC, Intel Xeon)."]}